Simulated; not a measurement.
{"formula": "C9H11N3O2S", "space_group": "P-1", "property": "effective masses", "method": {"name": "r²SCAN+rVV10 without spin–orbit coupling or phonons, as the bare bands' conductivity masses, averaged over each edge's carriers at 300 K", "program": "The DFT code and BoltzTraP2 26.3.1"}, "notes": ["A carrier's mass is the harmonic mean over directions.", "The distance to the next band is the least at one k-point, among the states within 0.1 eV of the edge.", "Coordinates of k are in the reciprocal axes of the conventional cell.", "The remaining notes are on the crystal's structure and ground state.", "In a crystal of molecules, the gap in r²SCAN+rVV10 was typically 35 to 45% narrower than by G₀W₀ in our tests."], "caution": "Some of these results are doubtful; see the notes after them.", "values": {"electron_mass_mₑ": 4.7, "electron_masses_by_direction_mₑ": {"at 22° from [111]": 1.9, "at 33° from [10−1]": 9.6, "at 22° from the normal to the ac plane": 45}, "electron_density_of_states_mass_mₑ": 6.3, "effective_density_of_conduction_states_at_300_K_per_cm3": 4e+20, "conduction_bottom_at": "zone-boundary point k = (0.5, 0, 0.5)", "distance_to_the_next_conduction_band_eV": 0.01, "hole_mass_mₑ": 3.7, "hole_masses_by_direction_mₑ": {"at 28° from [111]": 1.5, "at 29° from [10−1]": 8.3, "at 21° from the normal to the ac plane": 34}, "hole_density_of_states_mass_mₑ": 5.4, "effective_density_of_valence_states_at_300_K_per_cm3": 3.2e+20, "valence_top_at": "zone-boundary point k = (0.5, 0.5, 0.5)", "distance_to_the_next_valence_band_eV": 0.01}, "structure": {"cell": {"a": 4.545, "b": 8.441, "c": 13.547, "alpha": 77.07, "beta": 85.88, "gamma": 75.25}, "sites": [["C", "2i", 0.0615, 0.3208, 0.1638], ["C", "2i", 0.0836, 0.0244, 0.2041], ["C", "2i", 0.1171, 0.953, 0.8729], ["C", "2i", 0.1388, 0.6566, 0.9134], ["C", "2i", 0.1483, 0.2361, 0.8264], ["C", "2i", 0.1756, 0.1612, 0.2232], ["C", "2i", 0.2162, 0.6984, 0.5553], ["C", "2i", 0.2273, 0.7924, 0.9328], ["C", "2i", 0.383, 0.129, 0.3055], ["H", "2i", 0.0972, 0.7103, 0.1715], ["H", "2i", 0.1344, 0.4258, 0.1784], ["H", "2i", 0.167, 0.902, 0.2523], ["H", "2i", 0.2212, 0.2228, 0.7493], ["H", "2i", 0.2316, 0.5333, 0.9597], ["H", "2i", 0.2667, 0.3162, 0.8517], ["H", "2i", 0.2302, 0.4507, 0.5748], ["H", "2i", 0.2455, 0.9341, 0.5607], ["H", "2i", 0.458, 0.5045, 0.6562], ["H", "2i", 0.4504, -0.0006, 0.3484], ["H", "2i", 0.4874, 0.8668, 0.0084], ["O", "2i", 0.226, 0.0773, 0.8953], ["O", "2i", 0.4201, 0.7663, 0.0096], ["N", "2i", 0.2985, 0.5382, 0.6021], ["N", "2i", 0.323, 0.8085, 0.5915], ["N", "2i", 0.4831, 0.2448, 0.3295], ["S", "2i", 0.0094, 0.2312, 0.5479]], "relaxed_in": "r²SCAN+rVV10", "starting_structure": "a measured one from the Crystallography Open Database"}, "ground_state": {"method": "r²SCAN+rVV10", "program": "dft", "energy_above_hull_meV_per_atom": 239, "magnetic_order": "none"}, "notes_on_the_results": {"notes": ["A check of the slopes at some points suggests that the interpolation makes the electrons about 8% too heavy.", "The remaining notes are on the crystal's structure and ground state.", "Its volume ends 5% smaller than in the measured structure from which it began. The calculation leaves out thermal and zero-point expansion."], "on_the_method": {"known_error": "We have no test on crystals of molecules or on bands as narrow as its electrons' and holes', whose masses depend strongly on the functional, and whose real carriers often hop as small polarons."}}, "run_times": {"this_property": ["r²SCAN+rVV10 single point with band energies, 5 runs (52 atoms, 24 k-points): from 14 s (bands at 68 k-points) to 75 s (bands at 320 k-points) on 16 vCPUs (Intel Xeon), summing to 3.3 min.", "BoltzTraP2, band interpolation and Boltzmann transport (52 atoms, 4 bands, 587 irreducible k-points): 6 s on 4 vCPUs (AMD EPYC).", "Together these used 54 vCPU-minutes."]}}